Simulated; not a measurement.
{"formula": "BaPd(IO3)4", "space_group": "P1", "property": "the gap in a hybrid that is tuned to an exact condition in this crystal", "method": {"name": "an optimally tuned hybrid, starting from the crystal as relaxed in r²SCAN", "program": "Our DFT code; Quantum ESPRESSO 7.5 and the patched development version 8.0dev_s227 for the tuning; Wannier90 4.0.3", "run_in": "an optimally tuned hybrid with spin–orbit coupling", "in_general": "It is a PBE-based variant of Wing et al.'s hybrid (arXiv:2012.03278). Exact exchange has a share 1/ε∞ at long range. At short range it is tuned until removing an electron from a valence Wannier function costs its level's depth. Elements beyond Ni bring spin–orbit coupling. On 16 simple solids' measured cells, ours missed measured gaps by 0.13 eV on average, 0.4 at worst, allowing for omitted zero-point motion. Quantum ESPRESSO gives the energies, Wannier90 the function, pydefect the images' term and our DFT code the bands. Our own scripts find the share and the function's level and spread, and take spin–orbit coupling and off-mesh edges from a simpler hybrid.", "caveats": ["With r²SCAN's permittivity in place of a hybrid's, this version's gaps lay 0.1 eV under the published method's on average in 16 solids, and 0.3 eV under at most."]}, "notes": ["The crystal as relaxed in r²SCAN was calculated, with no atom moved, in a hybrid based on PBE whose share of exact exchange changes smoothly with the distance between electrons, from one value to another, and is half-way at 1.3 Å. That distance, set by a range parameter of 0.2 per bohr, is held fixed. Quantum ESPRESSO and Wannier90 tuned the share, and our DFT code gave the bands."], "caution": "Some of these results are doubtful; see the notes after them.", "values": {"band_gap_by_the_optimally_tuned_hybrid_in_eV": 4.68, "excess_of_the_least_direct_gap_over_the_band_gap_by_the_optimally_tuned_hybrid_in_eV": 0.05, "tuned_share_of_exact_exchange_at_short_range_in_%": 26.7, "spread_of_the_Wannier_function_that_it's_tuned_on_in_Å²": 0.91}, "structure": {"cell": {"a": 5.835, "b": 7.374, "c": 8.109, "alpha": 105.35, "beta": 94.36, "gamma": 112.66}, "sites": [["Ba", "1a", 0.0008, 0.0003, 0.0003], ["Pd", "1a", 0.2191, 0.9977, 0.4747], ["I", "1a", 0.3011, 0.6928, 0.6898], ["I", "1a", 0.3075, 0.6432, 0.1739], ["I", "1a", 0.6111, 0.3441, 0.848], ["I", "1a", 0.6823, 0.308, 0.3425], ["O", "1a", 0.0326, 0.3955, 0.0943], ["O", "1a", 0.0801, 0.7809, 0.5928], ["O", "1a", 0.111, 0.7894, 0.2356], ["O", "1a", 0.1692, 0.697, 0.8862], ["O", "1a", 0.2919, 0.2109, 0.7066], ["O", "1a", 0.3401, 0.2131, 0.3528], ["O", "1a", 0.424, 0.6436, 0.3865], ["O", "1a", 0.483, 0.3109, 0.0417], ["O", "1a", 0.5765, 0.9396, 0.774], ["O", "1a", 0.6306, 0.6018, 0.8781], ["O", "1a", 0.688, 0.0639, 0.2283], ["O", "1a", 0.8121, 0.3393, 0.5637]], "relaxed_in": "r²SCAN", "starting_structure": "a measured one from the Crystallography Open Database"}, "notes_on_the_results": {"notes": ["At long range the share is 25.8%, the inverse of the electronic permittivity, which by perturbation theory in r²SCAN is 3.88, the mean of the principal values 3.22, 3.98 and 4.45.", "The share at short range was tuned on a Wannier function of the topmost isolated valence bands (40 per formula unit). Of the functions nearest to Pd, which make up 57% of the levels near the valence top, it had the highest mean level in a first trial. Its centre is at Pd, and its spread is 0.91 Å². The functions nearest to O make up 43%, and tuning on one of them could move the gap by a few tenths of an eV or more.", "In exact theory, taking an electron out of the highest filled level costs just that level's depth. A solid's bands are too spread out to show whether a hybrid obeys this, so it is asked of the function. In a cell of 54 atoms, with 0.55 eV added for the hole's periodic images, taking the electron out cost 0.03 eV more than the depth at a share of 26%, and 0.16 eV less than the depth at a share of 30%. A straight line through those gives the tuned share, 26.7%. An error of a tenth in the images' term would move that by 1.2 points.", "Band gap in the tuned hybrid, with spin–orbit coupling: 4.68 eV, indirect, from a point near k = (−0.12, 0.08, 0.46) to a point near k = (0.19, 0.27, −0.35). The least direct gap is 4.73 eV, at a point near k = (0.19, 0.27, −0.35). Without the coupling the band gap is 4.78 eV. The change that the coupling makes was found on a coarser k-mesh. Here k is in the reciprocal axes of the conventional cell."]}, "run_times": {"this_calculation": ["Our DFT code, r²SCAN DFPT permittivity and Born charges with their ground state (18 atoms, 60 k-points, further k-points of its own for the field's response): 40 s on 16 vCPUs (Intel Xeon).", "pydefect, image-charge correction: 2 s on 4 vCPUs (AMD EPYC).", "Our DFT code, PBE-based global hybrid single point with band energies, 2 runs (18 atoms, bands at 7 k-points): 7.0 min (18 k-points) and 11 min (36 k-points) on 16 vCPUs (AMD EPYC).", "Our DFT code, range-separated hybrid single point, 2 runs (18 atoms): 3.0 min (18 k-points) and 7.4 min (36 k-points) on 16 vCPUs (AMD EPYC).", "Our DFT code, r²SCAN+SOC single point with band energies (18 atoms, 24 k-points, with a search for the band edges over many further k-points): 43 s on 16 vCPUs (AMD EPYC).", "Our DFT code, PBE-based global hybrid+SOC single point with band energies (18 atoms, 18 k-points, bands at 3 k-points): 4.6 min on 32 vCPUs (AMD EPYC)."]}}